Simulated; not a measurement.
{"formula": "VSb3(PO4)4", "space_group": "Pm", "property": "Mössbauer parameters", "of": {"nucleus": "121Sb"}, "method": {"name": "r²SCAN", "program": "dft", "known_error": "In our tests its isomer shifts missed 16 measured ones by 0.5 mm/s on average, and its quadrupole couplings missed 83 measured ones of various elements, three of them Sb's, by 10% in the median."}, "notes": ["The parameters are for atoms at rest. Velocities are for the γ ray of 37.13 keV. They are calculated without the U, on the structure and in the magnetic order that r²SCAN+U gave. The coupling is eQVzz, for the ground level's tabulated quadrupole moment Q of −543 mb (Stone, IAEA, INDC(NDS)-0833, 2021). A site's number counts its element's sites in the structure's order.", "The hyperfine field rests on the calculated magnetic order, leaves out its orbital and dipolar parts, and isn't given as a value. At Sb in Pd₂MnSb it was 15% too large (Phys. Rev. C 13, OSTI 7362589).", "The isomer shift is against InSb, from the density at the nucleus by a straight line that is fitted to the measured shifts of 16 sites. In our tests that line put InSb itself at +0.47 mm/s, and not at zero. How well it ranks similar crystals hasn't been tested.", "Spin–orbit coupling is left out, which can move the gradients at and beside Sb. In our tests it moved some heavy elements' by next to nothing, and Bi's in Bi₂Se₃ by over half.", "The gradients are those of the magnetic state, whose order, uneven filling of the orbitals or slight distortion can give a site a gradient or an asymmetry that the structure's symmetry forbids.", "The remaining notes are on the crystal's structure and ground state.", "In our tests on oxides, the gap in r²SCAN with a U missed measured ones by 0.5 eV on average, and was about as often too wide as too narrow.", "r²SCAN+U can choose the wrong magnetic order, or give one to a crystal that really has none."], "caution": "The crystal's structure or ground state is in some doubt; see the notes after the results.", "structure": {"cell": {"a": 4.961, "b": 6.55, "c": 9.985, "beta": 97.23}, "sites": [["V", "1a", 0.0078, 0, -0.0017], ["Sb", "1a", 0.1027, 0, 0.4416], ["Sb", "1b", 0.5939, 0.5, 0.1039], ["Sb", "1b", 0.694, 0.5, 0.589], ["P", "1a", 0.6165, 0, 0.175], ["P", "1a", 0.6987, 0, 0.6795], ["P", "1b", 0.036, 0.5, 0.8961], ["P", "1b", 0.0942, 0.5, 0.3695], ["O", "1a", 0.3094, 0, 0.1524], ["O", "1a", 0.7128, 0, 0.3265], ["O", "1a", 0.7849, 0, 0.8316], ["O", "1a", 0.9724, 0, 0.6179], ["O", "1b", 0.026, 0.5, 0.7411], ["O", "1b", 0.3995, 0.5, 0.3775], ["O", "1b", 0.7324, 0.5, 0.9256], ["O", "1b", 0.9753, 0.5, 0.2212], ["O", "2c", 0.1754, 0.3045, 0.9567], ["O", "2c", 0.5328, 0.1888, 0.6318], ["O", "2c", 0.7464, 0.1775, 0.1012], ["O", "2c", 0.9817, 0.3197, 0.4494]], "relaxed_in": "r²SCAN+U (U = 1 eV on V)", "starting_structure": "a calculated one from the Alexandria database"}, "values": {"sites": {"Sb1": {"isomer_shift_mm_per_s": -6.28, "quadrupole_coupling_mm_per_s": 15.26, "Vzz_1e21_V_per_m2": -34.8, "asymmetry": 0.22, "Vzz_axis": "at 31° to its shortest bond (to O)", "contact_hyperfine_field_T": null}, "Sb2": {"isomer_shift_mm_per_s": -7.63, "quadrupole_coupling_mm_per_s": 13.97, "Vzz_1e21_V_per_m2": -31.9, "asymmetry": 0.24, "Vzz_axis": "at 29° to its shortest bond (to O)", "contact_hyperfine_field_T": null}, "Sb3": {"isomer_shift_mm_per_s": -11.88, "quadrupole_coupling_mm_per_s": -7.3, "Vzz_1e21_V_per_m2": 16.6, "asymmetry": 0.39, "Vzz_axis": "at 85° to its shortest bond (to O)", "contact_hyperfine_field_T": null}}, "mean_isomer_shift_mm_per_s": -8.6}, "ground_state": {"method": "r²SCAN+U", "program": "dft", "energy_above_hull_meV_per_atom": 88, "magnetic_order": "ferromagnetic", "kind_of_order_is_decided_in_this_method": false}, "notes_on_the_results": {"notes": ["At Sb1 the calculation gives a contact hyperfine field of zero.", "At Sb2 the calculation gives a contact hyperfine field of −1.0 T, counted as positive along the crystal's net spin moment.", "At Sb3 the calculation gives a contact hyperfine field of −0.3 T, counted as positive along the crystal's net spin moment.", "By Löwdin's projections, Sb1's valence shell holds 1.76 s and 1.68 p electrons, of which the p orbital along the axis of Vzz holds 0.73 electrons, and the two across it 0.48 each on average; Sb2's valence shell holds 1.80 s and 1.64 p electrons, of which the p orbital along the axis of Vzz holds 0.68 electrons, and the two across it 0.48 each on average; Sb3's valence shell holds 1.93 s and 1.46 p electrons, of which the p orbital along the axis of Vzz holds 0.42 electrons, and the two across it 0.52 each on average. These counts move charge from anions to cations, so they compare only between sites with like neighbours, and to about 0.03 electron. In our tests such counts followed large changes of a gradient, but not always those of about 10%. In a few test crystals an s electron was worth about −19 mm/s of shift, and a p electron +1.", "The remaining notes are on the crystal's structure and ground state.", "The magnetic order is undecided, since the lowest states are too close to rank with confidence.", "The electrons with a U may settle in several states, and this is the lowest that a search found in this cell."]}, "run_times": {"this_property": ["r²SCAN single point (24 atoms, 30 k-points, spin-polarised): 36 s on 4 vCPUs (AMD EPYC).", "r²SCAN single point, 2 runs (24 atoms, 120 k-points, spin-polarised): 53 to 55 s each on 16 vCPUs (AMD EPYC).", "r²SCAN single point with electric field gradients (24 atoms, 120 k-points, spin-polarised): 45 s on 16 vCPUs (AMD EPYC).", "Together these used 43 vCPU-minutes."]}}